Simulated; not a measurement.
{"formula": "Na2ZnMnO4", "space_group": "P2/m", "property": "Bader charges", "method": {"name": "r²SCAN+U (U = 1.7 eV on Mn), with Bader's analysis of the density", "program": "our DFT code", "known_error": "In our tests on over 100 crystals, our DFT code's and VASP's mean charges of an element differed by 0.01 e in the median, and by about 0.3 e at most, in perchlorates, where our DFT code's match a calculation with all the electrons."}, "notes": ["A Bader charge is not an oxidation state: in a salt it's usually smaller, and in an alloy it also counts how the atoms share the space.", "Our own script averages the atoms' charges, and gives any maximum of the density on a bond between two like atoms of a non-metal or metalloid to those atoms.", "The remaining notes are on the crystal's structure and ground state.", "In our tests on oxides, the gap in r²SCAN with a U missed measured ones by 0.5 eV on average, and was about as often too wide as too narrow.", "r²SCAN+U can choose the wrong magnetic order, or give one to a crystal that really has none."], "structure": {"cell": {"a": 5.282, "b": 2.959, "c": 5.562, "beta": 108.98}, "sites": [["Na", "1a", 0, 0, 0], ["Na", "1e", 0.5, 0.5, 0], ["Zn", "1f", 0, 0.5, 0.5], ["Mn", "1g", 0.5, 0, 0.5], ["O", "2m", 0.2593, 0, 0.6949], ["O", "2n", 0.2923, 0.5, 0.2989]], "relaxed_in": "r²SCAN+U (U = 1.7 eV on Mn)", "starting_structure": "a calculated one from the Alexandria database"}, "values": {"mean_charges_e": {"Na": 0.86, "Zn": 1.32, "Mn": 1.97, "O": -1.25}, "mean_basin_volumes_Å3": {"Na": 7.6, "Zn": 8.8, "Mn": 7.0, "O": 12.8}}, "ground_state": {"method": "r²SCAN+U", "program": "our DFT code", "energy_above_hull_meV_per_atom": 26, "magnetic_order": "antiferromagnetic"}, "run_times": {"this_property": ["Our DFT code, r²SCAN+U single point with Bader charges (16 atoms, 240 k-points, spin-polarised): 56 s on 16 vCPUs (Intel Xeon)."]}}